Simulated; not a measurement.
{"formula": "Li6PS5I", "space_group": "Cc", "property": "infrared spectrum", "method": {"name": "r²SCAN, from the harmonic vibrations at Γ and the Born charges", "program": "dft", "known_error": "In our tests of r²SCAN on 200 measured infrared and Raman lines of 41 crystals, half of the frequencies were within 1.6% and nine in ten within 7%, soft ones worst, but no intensity was compared with a measurement."}, "notes": ["By symmetry, the optical modes are 37A′ + 38A″, seen in both Raman and infrared spectra.", "Only a few kinds of bond are examined in naming a mode's motion, so it may also stretch others.", "The lines are at their harmonic, transverse frequencies. Stability away from Γ wasn't calculated. Intensities are areas, averaged over directions and for a mole of the formula as it's written. A relative one has the largest as 100. Brackets give the direction of the field that is absorbed. Only the main shares of the kinetic energy are given.", "The values leave out spin–orbit coupling.", "The remaining notes are on the crystal's structure and ground state.", "The gap in r²SCAN is typically 20 to 30% too narrow, by our tests."], "caution": "Some of these results are doubtful; see the notes after them.", "structure": {"cell": {"a": 12.497, "b": 7.227, "c": 12.294, "beta": 109.38}, "sites": [["Li", "4a", 0.0223, -0.0108, 0.001], ["Li", "4a", 0, 0.4906, 0.5], ["Li", "4a", 0.194, 0.0618, 0.2673], ["Li", "4a", 0.1922, 0.4533, 0.2646], ["Li", "4a", 0.2048, 0.3162, 0.0106], ["Li", "4a", 0.4194, 0.2504, 0.6729], ["P", "4a", 0.4572, 0.2546, 0.2397], ["S", "4a", 0.0841, 0.2554, 0.1168], ["S", "4a", 0.1314, 0.2433, 0.8025], ["S", "4a", 0.3973, 0.0197, 0.2933], ["S", "4a", 0.3981, 0.4864, 0.2972], ["S", "4a", 0.405, 0.2591, 0.063], ["I", "4a", 0.2015, 0.266, 0.4827]], "relaxed_in": "r²SCAN", "starting_structure": "a calculated one from the Materials Project"}, "values": {"infrared_active_lines": 75, "strongest_line_cm-1": 352, "its_intensity_km_per_mol": 496, "total_intensity_km_per_mol": 4693, "highest_polar_longitudinal_frequency_cm-1": 587, "lines": [{"frequency_cm-1": 55, "symmetry": "A″ (∥ b)", "relative_intensity": 0, "raman_active": true, "kinetic_energy": "I 80%"}, {"frequency_cm-1": 55, "symmetry": "A′ (⊥ b)", "relative_intensity": 0, "raman_active": true, "kinetic_energy": "I 91%"}, {"frequency_cm-1": 61, "symmetry": "A″ (∥ b)", "relative_intensity": 0, "raman_active": true, "kinetic_energy": "I 93%"}, {"frequency_cm-1": 64, "symmetry": "A′ (⊥ b)", "relative_intensity": 0, "raman_active": true, "kinetic_energy": "S 68%", "motion": "shifts PS₄ groups"}, {"frequency_cm-1": 68, "symmetry": "A″ (∥ b)", "relative_intensity": 0, "raman_active": true, "kinetic_energy": "S 56%, I 18%", "motion": "shifts PS₄ groups"}, {"frequency_cm-1": 75, "symmetry": "A″ (∥ b)", "relative_intensity": 3, "raman_active": true, "kinetic_energy": "I 59%, S 27%"}, {"frequency_cm-1": 76, "symmetry": "A′ (⊥ b)", "relative_intensity": 3, "raman_active": true, "kinetic_energy": "I 59%, S 24%"}, {"frequency_cm-1": 82, "symmetry": "A′ (⊥ b)", "relative_intensity": 1, "raman_active": true, "kinetic_energy": "I 59%, S 28%"}, {"frequency_cm-1": 89, "symmetry": "A′ (⊥ b)", "relative_intensity": 0, "raman_active": true, "kinetic_energy": "S 62%, Li 32%", "motion": "turns PS₄ groups"}, {"frequency_cm-1": 89, "symmetry": "A″ (∥ b)", "relative_intensity": 0, "raman_active": true, "kinetic_energy": "S 55%, Li 44%"}, {"frequency_cm-1": 96, "symmetry": "A″ (∥ b)", "relative_intensity": 0, "raman_active": true, "kinetic_energy": "S 73%, Li 24%", "motion": "turns PS₄ groups"}, {"frequency_cm-1": 98, "symmetry": "A′ (⊥ b)", "relative_intensity": 1, "raman_active": true, "kinetic_energy": "S 72%, Li 27%", "motion": "turns PS₄ groups"}, {"frequency_cm-1": 102, "symmetry": "A″ (∥ b)", "relative_intensity": 0, "raman_active": true, "kinetic_energy": "S 77%, Li 19%", "motion": "turns PS₄ groups"}, {"frequency_cm-1": 104, "symmetry": "A′ (⊥ b)", "relative_intensity": 0, "raman_active": true, "kinetic_energy": "S 74%, Li 23%", "motion": "turns PS₄ groups"}, {"frequency_cm-1": 105, "symmetry": "A″ (∥ b)", "relative_intensity": 0, "raman_active": true, "kinetic_energy": "S 67%, Li 16%", "motion": "shifts PS₄ groups"}, {"frequency_cm-1": 127, "symmetry": "A′ (⊥ b)", "relative_intensity": 1, "raman_active": true, "kinetic_energy": "Li 53%, S 42%"}, {"frequency_cm-1": 127, "symmetry": "A″ (∥ b)", "relative_intensity": 0, "raman_active": true, "kinetic_energy": "Li 54%, S 42%"}, {"frequency_cm-1": 129, "symmetry": "A″ (∥ b)", "relative_intensity": 4, "raman_active": true, "kinetic_energy": "Li 70%, S 28%"}, {"frequency_cm-1": 134, "symmetry": "A′ (⊥ b)", "relative_intensity": 3, "raman_active": true, "kinetic_energy": "Li 73%, S 25%"}, {"frequency_cm-1": 144, "symmetry": "A′ (⊥ b)", "relative_intensity": 4, "raman_active": true, "kinetic_energy": "S 47%, Li 46%"}, {"frequency_cm-1": 148, "symmetry": "A″ (∥ b)", "relative_intensity": 8, "raman_active": true, "kinetic_energy": "S 54%, Li 39%"}, {"frequency_cm-1": 151, "symmetry": "A′ (⊥ b)", "relative_intensity": 10, "raman_active": true, "kinetic_energy": "S 57%, Li 36%"}, {"frequency_cm-1": 155, "symmetry": "A′ (⊥ b)", "relative_intensity": 6, "raman_active": true, "kinetic_energy": "S 61%, Li 29%"}, {"frequency_cm-1": 157, "symmetry": "A″ (∥ b)", "relative_intensity": 5, "raman_active": true, "kinetic_energy": "S 49%, Li 46%"}, {"frequency_cm-1": 171, "symmetry": "A″ (∥ b)", "relative_intensity": 2, "raman_active": true, "kinetic_energy": "S 70%, Li 25%"}, {"frequency_cm-1": 179, "symmetry": "A″ (∥ b)", "relative_intensity": 4, "raman_active": true, "kinetic_energy": "S 51%, Li 47%"}, {"frequency_cm-1": 193, "symmetry": "A′ (⊥ b)", "relative_intensity": 14, "raman_active": true, "kinetic_energy": "S 56%, Li 42%"}, {"frequency_cm-1": 198, "symmetry": "A″ (∥ b)", "relative_intensity": 0, "raman_active": true, "kinetic_energy": "Li 61%, S 32%"}, {"frequency_cm-1": 199, "symmetry": "A′ (⊥ b)", "relative_intensity": 1, "raman_active": true, "kinetic_energy": "S 52%, Li 45%"}, {"frequency_cm-1": 204, "symmetry": "A″ (∥ b)", "relative_intensity": 17, "raman_active": true, "kinetic_energy": "S 59%, Li 39%"}, {"frequency_cm-1": 211, "symmetry": "A′ (⊥ b)", "relative_intensity": 54, "raman_active": true, "kinetic_energy": "Li 64%, S 30%"}, {"frequency_cm-1": 220, "symmetry": "A′ (⊥ b)", "relative_intensity": 4, "raman_active": true, "kinetic_energy": "Li 58%, S 39%"}, {"frequency_cm-1": 228, "symmetry": "A′ (⊥ b)", "relative_intensity": 9, "raman_active": true, "kinetic_energy": "Li 79%, S 19%"}, {"frequency_cm-1": 228, "symmetry": "A″ (∥ b)", "relative_intensity": 4, "raman_active": true, "kinetic_energy": "Li 57%, S 36%"}, {"frequency_cm-1": 234, "symmetry": "A″ (∥ b)", "relative_intensity": 39, "raman_active": true, "kinetic_energy": "Li 55%, S 45%"}, {"frequency_cm-1": 243, "symmetry": "A′ (⊥ b)", "relative_intensity": 36, "raman_active": true, "kinetic_energy": "Li 58%, S 41%"}, {"frequency_cm-1": 257, "symmetry": "A″ (∥ b)", "relative_intensity": 5, "raman_active": true, "kinetic_energy": "S 60%, Li 35%"}, {"frequency_cm-1": 268, "symmetry": "A′ (⊥ b)", "relative_intensity": 2, "raman_active": true, "kinetic_energy": "S 61%, Li 35%"}, {"frequency_cm-1": 270, "symmetry": "A″ (∥ b)", "relative_intensity": 0, "raman_active": true, "kinetic_energy": "S 61%, Li 28%", "motion": "bends PS₄ groups"}, {"frequency_cm-1": 278, "symmetry": "A″ (∥ b)", "relative_intensity": 6, "raman_active": true, "kinetic_energy": "S 56%, Li 39%"}, {"frequency_cm-1": 284, "symmetry": "A′ (⊥ b)", "relative_intensity": 21, "raman_active": true, "kinetic_energy": "S 72%, Li 23%", "motion": "bends PS₄ groups"}, {"frequency_cm-1": 287, "symmetry": "A′ (⊥ b)", "relative_intensity": 13, "raman_active": true, "kinetic_energy": "S 75%, Li 19%", "motion": "bends PS₄ groups"}, {"frequency_cm-1": 289, "symmetry": "A″ (∥ b)", "relative_intensity": 8, "raman_active": true, "kinetic_energy": "Li 60%, S 38%"}, {"frequency_cm-1": 293, "symmetry": "A′ (⊥ b)", "relative_intensity": 0, "raman_active": true, "kinetic_energy": "Li 65%, S 33%"}, {"frequency_cm-1": 301, "symmetry": "A″ (∥ b)", "relative_intensity": 15, "raman_active": true, "kinetic_energy": "Li 71%, S 27%"}, {"frequency_cm-1": 309, "symmetry": "A′ (⊥ b)", "relative_intensity": 24, "raman_active": true, "kinetic_energy": "Li 74%, S 25%"}, {"frequency_cm-1": 313, "symmetry": "A″ (∥ b)", "relative_intensity": 4, "raman_active": true, "kinetic_energy": "Li 81%, S 18%"}, {"frequency_cm-1": 327, "symmetry": "A′ (⊥ b)", "relative_intensity": 0, "raman_active": true, "kinetic_energy": "Li 80%, S 20%"}, {"frequency_cm-1": 329, "symmetry": "A″ (∥ b)", "relative_intensity": 40, "raman_active": true, "kinetic_energy": "Li 82%, S 18%"}, {"frequency_cm-1": 336, "symmetry": "A′ (⊥ b)", "relative_intensity": 4, "raman_active": true, "kinetic_energy": "Li 83%, S 17%"}, {"frequency_cm-1": 347, "symmetry": "A″ (∥ b)", "relative_intensity": 6, "raman_active": true, "kinetic_energy": "Li 73%, S 27%"}, {"frequency_cm-1": 352, "symmetry": "A′ (⊥ b)", "relative_intensity": 100, "raman_active": true, "kinetic_energy": "Li 86%"}, {"frequency_cm-1": 353, "symmetry": "A″ (∥ b)", "relative_intensity": 5, "raman_active": true, "kinetic_energy": "Li 81%, S 18%"}, {"frequency_cm-1": 361, "symmetry": "A′ (⊥ b)", "relative_intensity": 80, "raman_active": true, "kinetic_energy": "Li 85%, S 15%"}, {"frequency_cm-1": 378, "symmetry": "A″ (∥ b)", "relative_intensity": 0, "raman_active": true, "kinetic_energy": "Li 68%, S 31%"}, {"frequency_cm-1": 388, "symmetry": "A″ (∥ b)", "relative_intensity": 0, "raman_active": true, "kinetic_energy": "Li 83%, S 16%"}, {"frequency_cm-1": 389, "symmetry": "A′ (⊥ b)", "relative_intensity": 7, "raman_active": true, "kinetic_energy": "Li 84%, S 16%"}, {"frequency_cm-1": 399, "symmetry": "A′ (⊥ b)", "relative_intensity": 5, "raman_active": true, "kinetic_energy": "Li 88%"}, {"frequency_cm-1": 403, "symmetry": "A″ (∥ b)", "relative_intensity": 0, "raman_active": true, "kinetic_energy": "Li 80%, S 20%"}, {"frequency_cm-1": 418, "symmetry": "A′ (⊥ b)", "relative_intensity": 0, "raman_active": true, "kinetic_energy": "S 97%", "motion": "stretches P–S symmetrically"}, {"frequency_cm-1": 424, "symmetry": "A″ (∥ b)", "relative_intensity": 9, "raman_active": true, "kinetic_energy": "Li 54%, S 46%"}, {"frequency_cm-1": 429, "symmetry": "A′ (⊥ b)", "relative_intensity": 0, "raman_active": true, "kinetic_energy": "Li 80%, S 20%"}, {"frequency_cm-1": 433, "symmetry": "A″ (∥ b)", "relative_intensity": 38, "raman_active": true, "kinetic_energy": "Li 67%, S 33%"}, {"frequency_cm-1": 435, "symmetry": "A′ (⊥ b)", "relative_intensity": 33, "raman_active": true, "kinetic_energy": "Li 80%, S 20%"}, {"frequency_cm-1": 437, "symmetry": "A″ (∥ b)", "relative_intensity": 2, "raman_active": true, "kinetic_energy": "Li 74%, S 26%"}, {"frequency_cm-1": 453, "symmetry": "A′ (⊥ b)", "relative_intensity": 17, "raman_active": true, "kinetic_energy": "Li 81%, S 17%"}, {"frequency_cm-1": 457, "symmetry": "A″ (∥ b)", "relative_intensity": 0, "raman_active": true, "kinetic_energy": "Li 78%, S 18%"}, {"frequency_cm-1": 485, "symmetry": "A″ (∥ b)", "relative_intensity": 1, "raman_active": true, "kinetic_energy": "Li 92%"}, {"frequency_cm-1": 487, "symmetry": "A′ (⊥ b)", "relative_intensity": 2, "raman_active": true, "kinetic_energy": "Li 93%"}, {"frequency_cm-1": 550, "symmetry": "A″ (∥ b)", "relative_intensity": 0, "raman_active": true, "kinetic_energy": "P 63%, S 31%", "motion": "stretches P–S antisymmetrically"}, {"frequency_cm-1": 554, "symmetry": "A′ (⊥ b)", "relative_intensity": 3, "raman_active": true, "kinetic_energy": "P 64%, S 32%", "motion": "stretches P–S antisymmetrically"}, {"frequency_cm-1": 557, "symmetry": "A′ (⊥ b)", "relative_intensity": 78, "raman_active": true, "kinetic_energy": "P 63%, S 29%", "motion": "stretches P–S antisymmetrically"}, {"frequency_cm-1": 558, "symmetry": "A′ (⊥ b)", "relative_intensity": 85, "raman_active": true, "kinetic_energy": "P 63%, S 29%", "motion": "stretches P–S antisymmetrically"}, {"frequency_cm-1": 560, "symmetry": "A″ (∥ b)", "relative_intensity": 90, "raman_active": true, "kinetic_energy": "P 65%, S 30%", "motion": "stretches P–S antisymmetrically"}, {"frequency_cm-1": 578, "symmetry": "A″ (∥ b)", "relative_intensity": 0, "raman_active": true, "kinetic_energy": "P 59%, S 34%", "motion": "stretches P–S antisymmetrically"}]}, "ground_state": {"method": "r²SCAN", "program": "dft", "energy_above_hull_meV_per_atom": 0, "magnetic_order": "none"}, "notes_on_the_results": {"notes": ["The second strongest line, at 560 cm⁻¹, is 90% as strong as the strongest, so a small error could make them change places.", "The Born charges, as means over directions and each element's atoms, are 1.04 for Li, 2.61 for P, −1.54 for S and −1.18 for I. A line's dipole needn't follow from the mean Born charges, since their principal values run from −2.29 to −0.97 for S.", "The remaining notes are on the crystal's structure and ground state.", "The competing phase LiI in space group P6_3mc has its ions in tetrahedra, and isn't the usual form, which is rock salt.", "Learned potentials relaxed some other structures of this formula and put them higher, and DFT didn't calculate them, so one may still be lower."]}, "run_times": {"this_property": ["r²SCAN DFPT Γ-point phonons, permittivity and Born charges with their ground state (26 atoms, 30 k-points, further k-points of its own for the field's response): 76 s on 16 vCPUs (AMD EPYC)."]}}